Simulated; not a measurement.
{"formula": "Co5Si", "space_group": "P4/mmm", "property": "orbital make-up of the electronic states", "method": {"name": "r²SCAN, with Löwdin's projections of the states", "program": "our DFT code", "known_error": "In our tests on 61 crystals, our DFT code and VASP agreed within 0.05 eV on a centre and 1 point on a share nine times in ten, but another choice of orbitals often changes a share by 10 to 60% of itself, and typically moves a centre by 0.1 eV, or by 0.3 for an early metal's d and 0.7 for a metal's p."}, "notes": ["Our DFT code projects the states on free atoms' orbitals, made orthogonal by Löwdin's method, and our own script averages over energy, so counts and shares are approximate.", "A shell's centre is the mean energy of the middle 80% of its filled states, over all its element's atoms, and its marks are the means around their 10% and 90% points. Its count includes its share of the bonds, so a formally empty shell has one too.", "Energies are from the Fermi level, and states are counted down to −12 eV, or −17 for Si 3p. A shell may have gaps between its marks, so its centre is a mean and needn't be a level. Weight in a distant band can pull a mark far out, and the centre too.", "Densities of states are of both spins, and are converged to about 5%, except beside narrow peaks and in dips. Those at the Fermi level are averaged over about 0.1 eV, so beside a steep edge they take in its tail.", "The rest of the states lies in shells that aren't named, such as most elements' outer s, or in no orbital, as between the atoms. Most metals' empty p shells aren't projected on, so their neighbours' counts and shares take in part of that weight.", "The remaining notes are on the crystal's structure and ground state.", "r²SCAN puts the magnetic metals Cr, Fe and Co too low in energy beside many of their compounds, so one that has been made can seem unstable, most of all where that element is among its competing phases.", "r²SCAN can give a metal moments that are too large, or that the real one lacks, and can choose the wrong order."], "values": {"filled_shells": {"Co 3d": {"electrons_per_atom": 7.8, "centre_eV": -2.84, "lower_mark_eV": -5.1, "upper_mark_eV": -1.0}, "Si 3p": {"electrons_per_atom": 3.0, "centre_eV": -5.75, "lower_mark_eV": -10.0, "upper_mark_eV": -2.0}}, "states_at_the_fermi_level_per_eV_per_atom": 0.6, "mean_states_per_eV_per_atom_in_ranges_from_the_fermi_level": {"−1.5 to 0 eV": 0.85, "−0.3 to 0 eV": 0.64, "0 to 0.3 eV": 0.71, "0 to 1.5 eV": 0.94}, "shares_at_the_fermi_level_percent": {"Co 3d": 84, "Si 3p": 4, "the rest": 12}, "states_at_the_fermi_level_per_eV_per_atom_of_its_element": {"Co 3d": 0.6, "Si 3p": 0.14}}, "structure": {"cell": {"a": 2.654, "c": 9.108}, "sites": [["Co", "1a", 0, 0, 0], ["Co", "2g", 0, 0, 0.3491], ["Co", "2h", 0.5, 0.5, 0.173], ["Si", "1d", 0.5, 0.5, 0.5]], "relaxed_in": "r²SCAN", "starting_structure": "a calculated one from the Alexandria database"}, "ground_state": {"method": "r²SCAN", "program": "our DFT code", "energy_above_hull_meV_per_atom": 58, "magnetic_order": "ferromagnetic"}, "notes_on_the_results": {"notes": ["Within 1.5 eV of the Fermi level the density of states, per eV and atom and averaged over about 0.1 eV, is highest (1.86) at the lower end of that range. Within 1.5 eV of the Fermi level it is lowest (0.52) at the upper end of that range."]}, "run_times": {"this_property": ["Our DFT code, r²SCAN single point with density of states (6 atoms, 676 k-points, 5,000-point k-mesh for the density of states, spin-polarised): 32 s on 16 vCPUs (Intel Xeon)."]}}